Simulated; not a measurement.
{"series": "added Cl (1/3 for each (1×1) cell), on bare bcc (110) faces of the class: metal", "what_changes": "the material, and with it the slab's cell and thickness", "about": "These values are gathered from the members' own records, and the series may have further members that aren't given here. A pair of members is compared in the methods that have both. The methods disagree on it if two put it in opposite orders, each by more than any stated margin, and it's otherwise too close to tell if one is within that margin. Signs are counted likewise. A percentage is null where the mean size is within the margin. Agreement between methods doesn't show that they're right.", "quantities": [{"quantity": "the mean energy of 1/2 Cl₂(g) → Cl(surface), in eV", "methods_and_checks": [{"for": ["bare Fe(110), at 5.8 per nm²"], "about": "r²SCAN+rVV10, on the lowest structures that a search on learned potentials and DFT's relaxations found. A mean or a change counts from the starting surface. The cell keeps the untreated lattice, so a modified layer can be strained. Energies have no zero-point, thermal or spin–orbit terms, and none is a barrier. Against measurements, r²SCAN+rVV10 overbound atoms on metals by a mean 12% of their bonds (28% for halogens), where RPBE erred by 5%, and its shifts of levels were off by 38%. Both missed our marks."}, {"for": ["bare Mo(110), at 4.8 per nm²", "bare Ta(110), at 4.3 per nm²", "bare W(110), at 4.7 per nm²"], "about": "r²SCAN+rVV10, on the lowest structures that a search on learned potentials and DFT's relaxations found. A mean or a change counts from the starting surface. RPBE and rev-vdW-DF2 are single points on the r²SCAN+rVV10 structures and lattice, and of those only rev-vdW-DF2 has dispersion. The cell keeps the untreated lattice, so a modified layer can be strained. Energies have no zero-point, thermal or spin–orbit terms, and none is a barrier. Against measurements, r²SCAN+rVV10 overbound atoms on metals by a mean 12% of their bonds (28% for halogens), where RPBE erred by 5%, and its shifts of levels were off by 38%. Both missed our marks."}], "members": [{"member": "bare Fe(110), at 5.8 per nm²", "note": "The added atoms lie on the surface, and break none of its back bonds.", "r²SCAN+rVV10": -3.19, "RPBE": -2.32, "rev-vdW-DF2": -2.78}, {"member": "bare Mo(110), at 4.8 per nm²", "note": "The added atoms lie on the surface, and break none of its back bonds.", "r²SCAN+rVV10": -3.27, "RPBE": -2.52, "rev-vdW-DF2": -3.01}, {"member": "bare Ta(110), at 4.3 per nm²", "note": "The added atoms lie on the surface, and break none of its back bonds.", "r²SCAN+rVV10": -3.72, "RPBE": -2.88, "rev-vdW-DF2": -3.35}, {"member": "bare W(110), at 4.7 per nm²", "note": "The added atoms lie on the surface, and break none of its back bonds.", "r²SCAN+rVV10": -3.07, "RPBE": -2.32, "rev-vdW-DF2": -2.82}], "agreement": {"margin": 0.03, "RPBE against r²SCAN+rVV10": {"on_each_member's_sign": {"agree": 4, "disagree": 0}, "on_each_pair's_order": {"agree": 5, "disagree": 0, "too_close_to_tell": 1}, "mean_difference": 0.803, "mean_absolute_difference_as_percent_of_the_mean_size": 24.2, "mean_absolute_difference_in_changes_between_members_as_percent_of_their_mean_size": 22.2}, "rev-vdW-DF2 against r²SCAN+rVV10": {"on_each_member's_sign": {"agree": 4, "disagree": 0}, "on_each_pair's_order": {"agree": 5, "disagree": 1}, "mean_difference": 0.323, "mean_absolute_difference_as_percent_of_the_mean_size": 9.7, "mean_absolute_difference_in_changes_between_members_as_percent_of_their_mean_size": 29.1}}}, {"quantity": "the change of the work function, in eV", "methods_and_checks": [{"for": ["bare Fe(110), at 5.8 per nm²"], "about": "r²SCAN+rVV10, on the lowest structures that a search on learned potentials and DFT's relaxations found. A mean or a change counts from the starting surface. The cell keeps the untreated lattice, so a modified layer can be strained. Energies have no zero-point, thermal or spin–orbit terms, and none is a barrier. Against measurements, r²SCAN+rVV10 overbound atoms on metals by a mean 12% of their bonds (28% for halogens), where RPBE erred by 5%, and its shifts of levels were off by 38%. Both missed our marks."}, {"for": ["bare Mo(110), at 4.8 per nm²", "bare Ta(110), at 4.3 per nm²", "bare W(110), at 4.7 per nm²"], "about": "r²SCAN+rVV10, on the lowest structures that a search on learned potentials and DFT's relaxations found. A mean or a change counts from the starting surface. RPBE and rev-vdW-DF2 are single points on the r²SCAN+rVV10 structures and lattice, and of those only rev-vdW-DF2 has dispersion. The cell keeps the untreated lattice, so a modified layer can be strained. Energies have no zero-point, thermal or spin–orbit terms, and none is a barrier. Against measurements, r²SCAN+rVV10 overbound atoms on metals by a mean 12% of their bonds (28% for halogens), where RPBE erred by 5%, and its shifts of levels were off by 38%. Both missed our marks."}], "members": [{"member": "bare Fe(110), at 5.8 per nm²", "r²SCAN+rVV10": -0.32, "RPBE": -0.04, "rev-vdW-DF2": -0.12}, {"member": "bare Mo(110), at 4.8 per nm²", "r²SCAN+rVV10": -0.12, "RPBE": -0.05, "rev-vdW-DF2": -0.12}, {"member": "bare Ta(110), at 4.3 per nm²", "r²SCAN+rVV10": -0.62, "RPBE": -0.54, "rev-vdW-DF2": -0.52}, {"member": "bare W(110), at 4.7 per nm²", "r²SCAN+rVV10": -0.53, "RPBE": -0.45, "rev-vdW-DF2": -0.49}], "agreement": {"margin": 0.03, "RPBE against r²SCAN+rVV10": {"on_each_member's_sign": {"agree": 4, "disagree": 0}, "on_each_pair's_order": {"agree": 5, "disagree": 0, "too_close_to_tell": 1}, "mean_difference": 0.128, "mean_absolute_difference_as_percent_of_the_mean_size": 32.1, "mean_absolute_difference_in_changes_between_members_as_percent_of_their_mean_size": 36.8}, "rev-vdW-DF2 against r²SCAN+rVV10": {"on_each_member's_sign": {"agree": 4, "disagree": 0}, "on_each_pair's_order": {"agree": 4, "disagree": 0, "too_close_to_tell": 2}, "mean_difference": 0.085, "mean_absolute_difference_as_percent_of_the_mean_size": 21.4, "mean_absolute_difference_in_changes_between_members_as_percent_of_their_mean_size": 38.6}}}]}